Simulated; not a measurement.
{"material": "amorphous SiO₂/largely crystalline HfO₂ with an oxide layer of Te, at 10.9×10¹⁴ cations/cm²", "family": "thinner and thicker dipole layers between amorphous silica and largely crystalline hafnia", "design": {"dopant": "Te", "codopant": null, "share": 50, "cations": 12}, "added_cations_1e14_per_cm2": {"Te": 10.88}, "method": "Learned potentials made this structure. NEP89 quenched the two films, and PET-MAD relaxed them, and then, with every mass set to 25 u, melted the middle of the stack at 5000 K, held it at 3200 K for 4.5 ps, cooled it to 1400 K in 9 ps and then to 100 K, and relaxed it. r²SCAN at 500 eV (PAW, Γ point, dipole correction) then relaxed it for up to 12 steps, towards 0.12 eV/Å. Atoms tagged 0 stayed where the potentials put them, and those tagged 2 moved as one body. The undoped stacks' and crystalline oxides' values were calculated beforehand in the DFT code, with the same PAW files. A threshold shift is the vacuum step of a blank, which is the same stack with a layer of HfO₂, less this stack's. The blank's layer has as many cations as this one. What HSE06 adds to the blank is taken from a blank with eight. No cell was tested for whether bonds still join the silica to the hafnia.", "check_against_measurements": "At this dose the method failed its check. With La, Al and Y, mean shifts from the blank were 0.37 V off, where predicting no shift gives 0.29, though the three came out in the measured order. From the stack with no layer, which wasn't the check's zero, they were 0.20 V off. The measured values were interpolated or scaled from other doses, and the other elements and quantities are unchecked at this one. No measured shift was compared for Te.", "limits": "There is no silicon channel, gate metal or fixed charge, and the layer was put at the interface by hand. The potentials have no explicit long-range electrostatics. PET-MAD's energies favour large dipoles more than r²SCAN's do, so it probably exaggerates differences between layers. The slab's free faces can set its gap. The melt's height is fixed by an assumed volume for each oxide, which the added thickness mostly repeats.", "note": "This is one small glass. Its step scatters from glass to glass by 0.6 to 1.2 V, depending on the layer, so only the mean of many is a prediction. A state's shares are as the DFT code divides it among the atoms, and another division would give other shares.", "zero_of_the_shifts": "The blank only adds HfO₂ to HfO₂, which should shift nothing, yet its vacuum step lies 0.41 ± 0.05 V from that of the stack with no layer, for an unknown cause. So the zero of these shifts is unsure by about that much, and those from the blank were mostly more negative than the measured ones.", "threshold_shift_of_all_cells_V": {"mean": -0.941, "standard_error": 0.08, "cells": 128, "mean_from_the_stack_with_no_layer": -0.531}, "r2SCAN": {"vacuum_step_hafnia_less_silica_eV": 0.003, "slab_gap_eV": 3.094, "highest_filled_state_shares": {"O": 0.95, "Si": 0.0, "Hf": 0.04, "Te": 0.01}, "lowest_empty_state_shares": {"O": 0.46, "Si": 0.02, "Hf": 0.0, "Te": 0.52}, "threshold_shift_V": -1.567, "largest_force_left_eV_per_angstrom": 1.415, "dopants": {"Te": {"effective_coordination_number": 3.38, "oxygen_bond_angstrom": 1.948, "share_of_its_oxygens_on_Si": 0.42, "share_of_its_oxygens_on_Hf": 0.21}}, "Si_O_Si_bridges": 40, "oxygens_on_one_Si": 16, "O_O_bonds": 0}, "structure_from_the_learned_potentials": {"cell_angstrom": [10.5, 10.5, 32.0], "elements": "O O O O O O Si O O O O O Si Si O O Si O O Si O O Si Si O O O Si O Si Si O O O O O Si O O O Si O O Si Si Si O Si Si Si Si Si O O Si Si O O O O O Si O O Si O O O O O O O Hf O Hf Hf O Hf Hf Hf O Hf O O O O O O O Hf Hf O Hf Hf O O O O Hf O O O Hf O O O O Hf O O O O O Hf O O O Hf Hf Hf O Hf O O O Hf Hf O O O O O O O O O O Hf Hf O O O Hf O Te O Te O O O Te O Te O O Te O Te Te Te Te O O O O O O O Te O O O O O O O O Te O Te", "tags": "110111010000111101000011111101010110011010100010111110011111100110000001211121212222122121212111212211212112111221112111122221221122122221211122111111111111111111111111111111111111", "positions_angstrom": [[8.597, 3.535, 11.637], [3.25, 8.512, 13.0], [5.738, 10.232, 6.356], [5.241, 7.073, 11.348], [8.244, 7.811, 20.908], [6.972, 10.18, 13.93], [6.43, 6.566, 7.584], [1.582, 7.003, 14.605], [1.25, 0.537, 7.469], [0.655, 1.933, 5.349], [3.642, 8.702, 6.794], [6.142, 5.999, 9.106], [4.664, 3.6, 10.781], [4.837, 6.36, 9.973], [10.054, 1.338, 9.156], [3.508, 9.953, 21.059], [0.728, 7.141, 7.985], [2.172, 1.723, 9.577], [9.621, 7.134, 5.438], [8.644, 1.46, 8.323], [10.139, 5.967, 7.743], [3.02, 0.403, 5.676], [2.571, 6.996, 13.305], [8.758, 5.23, 15.15], [1.784, 3.49, 18.384], [7.061, 1.26, 11.669], [10.106, 5.51, 11.101], [7.231, 1.792, 18.661], [0.461, 9.756, 5.243], [6.663, 7.446, 12.017], [0.999, 1.764, 8.506], [4.609, 2.322, 9.817], [2.16, 6.698, 7.333], [0.89, 7.322, 9.584], [6.233, 3.737, 11.072], [4.944, 6.432, 6.87], [1.363, 0.512, 5.853], [7.746, 2.383, 9.336], [5.031, 3.867, 14.476], [7.773, 0.113, 8.097], [3.66, 1.05, 9.622], [8.379, 9.39, 5.927], [5.146, 5.054, 19.28], [7.14, 9.61, 6.984], [4.124, 10.233, 6.734], [3.674, 7.267, 7.505], [3.879, 3.354, 12.157], [10.28, 2.947, 6.334], [0.433, 6.88, 11.059], [7.466, 10.357, 12.399], [9.904, 9.112, 12.962], [7.437, 2.663, 10.899], [5.853, 1.167, 19.214], [0.056, 8.493, 7.39], [9.87, 8.713, 5.937], [3.741, 4.129, 13.562], [1.527, 1.173, 19.289], [10.055, 8.065, 11.734], [3.806, 10.459, 10.838], [3.439, 1.927, 20.919], [10.473, 1.955, 21.06], [9.252, 5.818, 6.386], [8.962, 2.128, 6.872], [7.688, 6.251, 11.609], [8.798, 5.118, 11.98], [9.746, 4.379, 5.742], [3.961, 7.389, 9.1], [6.796, 8.162, 7.647], [7.65, 5.815, 6.792], [4.055, 0.388, 8.227], [0.745, 3.134, 7.649], [9.11, 8.412, 14.198], [5.219, 6.752, 25.226], [1.274, 6.784, 17.579], [5.292, 0.632, 21.32], [8.878, 5.858, 21.355], [5.218, 2.868, 26.7], [6.963, 8.421, 22.541], [3.468, 4.164, 26.33], [1.735, 0.452, 21.412], [1.719, 2.868, 26.702], [6.97, 9.415, 26.327], [10.469, 0.385, 24.941], [6.968, 2.914, 24.745], [2.957, 0.819, 14.522], [5.221, 8.12, 26.698], [5.218, 0.06, 26.752], [0.151, 7.079, 21.138], [3.466, 2.913, 24.745], [1.69, 5.794, 21.59], [3.468, 9.414, 26.327], [8.65, 9.58, 22.93], [6.966, 4.164, 26.33], [10.46, 3.225, 22.675], [5.287, 9.596, 22.795], [1.736, 1.729, 23.012], [3.468, 0.386, 24.938], [3.621, 6.564, 16.428], [8.716, 6.75, 25.228], [10.472, 8.164, 24.741], [5.244, 7.021, 23.042], [8.882, 1.78, 23.119], [10.469, 9.412, 26.329], [3.295, 7.072, 21.164], [3.47, 5.636, 24.94], [6.968, 5.096, 21.376], [5.044, 1.763, 23.035], [1.718, 6.75, 25.225], [10.436, 9.969, 21.138], [7.01, 2.001, 21.387], [3.052, 9.1, 17.988], [8.719, 8.119, 26.698], [8.718, 0.061, 26.757], [6.957, 3.442, 22.702], [3.289, 4.571, 21.079], [0.786, 10.104, 16.17], [10.469, 2.912, 24.748], [8.685, 0.58, 21.485], [10.41, 8.46, 22.598], [3.42, 3.161, 22.612], [8.719, 9.471, 17.031], [5.22, 1.501, 25.227], [3.47, 8.163, 24.743], [1.718, 5.31, 26.753], [5.218, 5.31, 26.754], [4.989, 5.752, 21.315], [1.718, 1.5, 25.229], [8.72, 2.869, 26.702], [6.99, 9.969, 21.007], [5.1, 4.312, 22.824], [8.715, 5.31, 26.756], [6.967, 5.636, 24.94], [1.703, 7.008, 23.174], [6.972, 8.164, 24.742], [1.718, 8.118, 26.696], [6.971, 0.388, 24.939], [1.719, 0.059, 26.755], [3.54, 8.48, 22.599], [10.467, 4.164, 26.331], [7.509, 1.498, 17.012], [0.019, 4.592, 21.012], [8.737, 6.97, 23.095], [8.72, 1.501, 25.23], [10.466, 5.636, 24.942], [6.262, 2.69, 15.483], [7.932, 6.535, 15.658], [2.226, 9.715, 11.792], [7.801, 6.2, 19.086], [8.797, 4.346, 22.859], [10.325, 1.811, 17.249], [7.105, 8.079, 19.313], [3.098, 1.134, 17.042], [2.647, 9.949, 16.215], [1.681, 4.296, 23.005], [8.637, 1.224, 19.357], [1.488, 1.736, 13.911], [4.046, 4.965, 10.177], [7.36, 8.335, 15.046], [3.173, 2.203, 18.714], [10.477, 2.549, 19.064], [9.325, 0.503, 16.26], [7.086, 8.968, 11.588], [5.558, 7.601, 17.915], [6.457, 7.408, 13.627], [10.146, 5.092, 15.946], [7.762, 3.915, 15.465], [1.734, 9.483, 22.829], [9.106, 10.411, 12.422], [6.547, 4.974, 18.053], [7.464, 3.454, 18.835], [1.919, 1.173, 12.133], [0.882, 9.641, 13.378], [1.773, 6.702, 11.928], [9.077, 5.226, 13.562], [5.805, 7.637, 20.633], [3.59, 5.742, 13.461], [5.428, 3.254, 17.034], [3.629, 7.265, 18.185], [2.299, 3.49, 14.089], [1.615, 5.705, 16.141]]}, "structure_after_r2SCAN": {"cell_angstrom": [10.5, 10.5, 32.0], "elements": "O O O O O O Si O O O O O Si Si O O Si O O Si O O Si Si O O O Si O Si Si O O O O O Si O O O Si O O Si Si Si O Si Si Si Si Si O O Si Si O O O O O Si O O Si O O O O O O O Hf O Hf Hf O Hf Hf Hf O Hf O O O O O O O Hf Hf O Hf Hf O O O O Hf O O O Hf O O O O Hf O O O O O Hf O O O Hf Hf Hf O Hf O O O Hf Hf O O O O O O O O O O Hf Hf O O O Hf O Te O Te O O O Te O Te O O Te O Te Te Te Te O O O O O O O Te O O O O O O O O Te O Te", "tags": "110111010000111101000011111101010110011010100010111110011111100110000001211121212222122121212111212211212112111221112111122221221122122221211122111111111111111111111111111111111111", "positions_angstrom": [[8.769, 3.743, 11.358], [3.461, 8.734, 13.122], [5.738, 10.232, 6.356], [5.404, 7.234, 11.288], [8.427, 8.515, 21.398], [7.1, 10.242, 13.817], [6.43, 6.566, 7.584], [1.705, 7.172, 14.493], [1.25, 0.537, 7.469], [0.655, 1.933, 5.349], [3.642, 8.702, 6.794], [6.142, 5.999, 9.106], [4.747, 3.686, 10.905], [4.876, 6.423, 10.009], [10.05, 1.329, 9.144], [3.71, 10.71, 21.697], [0.728, 7.141, 7.985], [2.147, 1.666, 9.613], [9.621, 7.134, 5.438], [8.644, 1.46, 8.323], [10.139, 5.967, 7.743], [3.02, 0.403, 5.676], [2.813, 7.186, 13.325], [8.748, 5.364, 15.143], [1.925, 4.273, 19.103], [7.282, 1.411, 11.631], [10.4, 5.672, 11.45], [7.387, 2.486, 19.276], [0.461, 9.756, 5.243], [6.861, 7.616, 11.878], [0.999, 1.764, 8.506], [4.526, 2.423, 9.933], [2.16, 6.698, 7.333], [0.881, 7.345, 9.586], [6.338, 3.825, 11.001], [4.944, 6.432, 6.87], [1.363, 0.512, 5.853], [7.745, 2.444, 9.244], [5.288, 4.166, 14.746], [7.773, 0.113, 8.097], [3.691, 1.084, 9.637], [8.379, 9.39, 5.927], [5.294, 5.75, 19.822], [7.14, 9.61, 6.984], [4.124, 10.233, 6.734], [3.674, 7.267, 7.505], [4.203, 3.561, 12.401], [10.28, 2.947, 6.334], [0.69, 7.039, 11.167], [7.666, 10.489, 12.319], [10.147, 9.328, 13.089], [7.565, 2.801, 10.814], [5.998, 1.932, 19.882], [0.056, 8.493, 7.39], [9.87, 8.713, 5.937], [4.036, 4.392, 13.778], [1.722, 1.952, 19.905], [10.403, 8.254, 11.895], [3.926, 10.487, 10.805], [3.638, 2.689, 21.472], [10.678, 2.716, 21.654], [9.252, 5.818, 6.386], [8.962, 2.128, 6.872], [7.913, 6.468, 11.401], [8.896, 5.267, 11.934], [9.746, 4.379, 5.742], [3.961, 7.389, 9.1], [6.796, 8.162, 7.647], [7.65, 5.815, 6.792], [4.055, 0.388, 8.227], [0.745, 3.134, 7.649], [9.307, 8.62, 14.295], [5.427, 7.516, 25.84], [0.619, 7.448, 17.215], [5.504, 1.367, 21.938], [9.103, 6.596, 22.004], [5.426, 3.632, 27.314], [7.165, 9.16, 23.14], [3.676, 4.928, 26.944], [1.927, 1.195, 22.014], [1.927, 3.633, 27.316], [7.178, 10.179, 26.941], [10.677, 1.149, 25.555], [7.176, 3.678, 25.359], [3.447, 1.459, 15.333], [5.429, 8.884, 27.312], [5.426, 0.825, 27.366], [0.348, 7.832, 21.794], [3.674, 3.678, 25.359], [1.906, 6.548, 22.219], [3.677, 10.179, 26.941], [8.84, 10.323, 23.514], [7.174, 4.928, 26.944], [10.677, 3.976, 23.297], [5.51, 10.338, 23.409], [1.948, 2.496, 23.603], [3.677, 1.15, 25.552], [3.45, 7.242, 16.896], [8.924, 7.515, 25.842], [10.68, 8.929, 25.355], [5.452, 7.764, 23.634], [9.107, 2.541, 23.722], [10.677, 10.176, 26.943], [3.505, 7.815, 21.752], [3.678, 6.401, 25.555], [7.194, 5.826, 21.942], [5.203, 2.506, 23.637], [1.926, 7.514, 25.839], [10.641, 10.722, 21.772], [7.202, 2.741, 22.049], [2.745, 9.481, 18.683], [8.927, 8.884, 27.313], [8.926, 0.825, 27.371], [7.178, 4.206, 23.328], [3.5, 5.305, 21.698], [1.194, 10.993, 16.572], [10.677, 3.676, 25.362], [8.881, 1.334, 22.083], [10.631, 9.234, 23.231], [3.633, 3.919, 23.245], [9.351, 10.201, 18.284], [5.428, 2.265, 25.841], [3.678, 8.928, 25.357], [1.926, 6.074, 27.367], [5.426, 6.074, 27.368], [5.202, 6.48, 21.906], [1.926, 2.265, 25.843], [8.928, 3.634, 27.316], [7.195, 10.694, 21.588], [5.323, 5.067, 23.432], [8.923, 6.074, 27.37], [7.175, 6.401, 25.554], [1.943, 7.78, 23.78], [7.18, 8.929, 25.356], [1.926, 8.883, 27.31], [7.179, 1.153, 25.554], [1.927, 0.824, 27.369], [3.749, 9.223, 23.208], [10.676, 4.928, 26.946], [7.622, 2.046, 17.68], [0.228, 5.338, 21.635], [8.917, 7.747, 23.682], [8.928, 2.266, 25.845], [10.674, 6.401, 25.556], [6.302, 3.057, 16.064], [8.009, 6.731, 15.632], [2.438, 9.972, 12.034], [7.859, 6.94, 19.515], [9.013, 5.116, 23.497], [10.509, 2.481, 17.897], [7.248, 8.783, 19.904], [3.533, 1.556, 18.007], [2.971, 10.528, 17.036], [1.894, 5.062, 23.631], [8.784, 1.995, 20.018], [1.975, 1.966, 14.392], [4.092, 5.05, 10.321], [7.503, 8.506, 14.93], [3.368, 3.005, 19.418], [10.668, 3.325, 19.669], [9.599, 1.019, 17.076], [7.28, 9.134, 11.448], [5.403, 8.304, 18.497], [6.704, 7.558, 13.503], [10.283, 5.23, 15.599], [7.885, 4.11, 15.792], [1.946, 10.252, 23.453], [9.292, 10.531, 12.427], [6.651, 5.644, 18.554], [7.579, 4.168, 19.336], [2.771, 1.235, 12.746], [1.051, 9.95, 13.59], [2.161, 6.942, 11.84], [8.692, 5.2, 13.527], [5.984, 8.364, 21.236], [3.89, 5.999, 13.557], [5.526, 3.945, 17.472], [3.621, 7.74, 18.685], [2.571, 3.804, 14.282], [1.498, 6.185, 16.259]]}, "run_times": ["melt and quench of 2 cells with the learned potential PET-MAD, 64 runs (180 atoms): 2,871 to 10,060 s each on 4 vCPUs (AMD EPYC, Intel Xeon).", "r²SCAN relaxation, 128 runs (180 atoms): 181 to 1,734 s each on 16 vCPUs (AMD EPYC, Intel Xeon).", "HSE06 single point, 4 runs (180 atoms): 1,315 to 2,470 s each on 16 vCPUs (Intel Xeon)."]}